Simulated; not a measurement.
{"formula": "Rh4Pb5", "space_group": "Fmmm", "property": "orbital make-up of the electronic states", "method": {"name": "r²SCAN, with Löwdin's projections of the states", "program": "our DFT code", "known_error": "In our tests on 61 crystals, our DFT code and VASP agreed within 0.05 eV on a centre and 1 point on a share nine times in ten, but another choice of orbitals often changes a share by 10 to 60% of itself, and typically moves a centre by 0.1 eV, or by 0.3 for an early metal's d and 0.7 for a metal's p."}, "notes": ["Our DFT code projects the states on free atoms' orbitals, made orthogonal by Löwdin's method, and our own script averages over energy, so counts and shares are approximate.", "A shell's centre is the mean energy of the middle 80% of its filled states, over all its element's atoms, and its marks are the means around their 10% and 90% points. Its count includes its share of the bonds, so a formally empty shell has one too.", "Energies are from the Fermi level, and states are counted down to −12 eV, or −17 for Pb 6s and Pb 6p. A shell may have gaps between its marks, so its centre is a mean and needn't be a level. Weight in a distant band can pull a mark far out, and the centre too.", "Densities of states are of both spins, and are converged to about 5%, except beside narrow peaks and in dips. Those at the Fermi level are averaged over about 0.1 eV, so beside a steep edge they take in its tail.", "The rest of the states lies in shells that aren't named, such as most elements' outer s, or in no orbital, as between the atoms. Most metals' empty p shells aren't projected on, so their neighbours' counts and shares take in part of that weight.", "These states are calculated without spin–orbit coupling, which would split Pb 6p."], "caution": "The crystal's structure or ground state is in some doubt; see the notes after the results.", "structure": {"cell": {"a": 5.775, "b": 9.895, "c": 26.708}, "sites": [["Rh", "8f", 0.25, 0.25, 0.25], ["Rh", "8i", 0, 0, 0.0844], ["Rh", "16j", 0.25, 0.25, 0.0814], ["Pb", "8h", 0, 0.1634, 0], ["Pb", "8i", 0, 0, 0.2855], ["Pb", "8i", 0, 0, 0.4117], ["Pb", "16m", 0, 0.1682, 0.1659]], "relaxed_in": "r²SCAN", "starting_structure": "a measured one from the Crystallography Open Database"}, "values": {"filled_shells": {"Rh 4d": {"electrons_per_atom": 8.4, "centre_eV": -2.27, "lower_mark_eV": -4.1, "upper_mark_eV": -0.8}, "Pb 6s": {"electrons_per_atom": 1.6, "centre_eV": -8.84, "lower_mark_eV": -10.7, "upper_mark_eV": -4.3}, "Pb 6p": {"electrons_per_atom": 2.3, "centre_eV": -3.2, "lower_mark_eV": -7.2, "upper_mark_eV": -0.7}}, "states_at_the_fermi_level_per_eV_per_atom": 0.38, "mean_states_per_eV_per_atom_in_ranges_from_the_fermi_level": {"−1.5 to 0 eV": 1.0, "−0.3 to 0 eV": 0.43, "0 to 0.3 eV": 0.35, "0 to 1.5 eV": 0.49}, "shares_at_the_fermi_level_percent": {"Rh 4d": 49, "Pb 6p": 40, "Pb 6s": 6, "the rest": 5}, "states_at_the_fermi_level_per_eV_per_atom_of_its_element": {"Rh 4d": 0.42, "Pb 6s": 0.043, "Pb 6p": 0.27}}, "ground_state": {"method": "r²SCAN", "program": "our DFT code", "energy_above_hull_meV_per_atom": 10, "magnetic_order": "none"}, "notes_on_the_results": {"notes": ["Within 1.5 eV of the Fermi level the density of states, per eV and atom and averaged over about 0.1 eV, is highest (1.72) at −1.05 eV. It stays above half of that from −1.63 to −0.58 eV, which reaches beyond those 1.5 eV. Within 1.5 eV of the Fermi level it is lowest (0.35) at +0.25 eV.", "The remaining notes are on the crystal's structure and ground state.", "Learned potentials relaxed some other structures of this formula and put them higher, and DFT didn't calculate them, so one may still be lower."]}, "run_times": {"this_property": ["Our DFT code, r²SCAN single point with density of states (18 atoms, 7×7×7 k-mesh, 14×14×14 k-mesh for the density of states): 2.9 min on 16 vCPUs (AMD EPYC)."]}}